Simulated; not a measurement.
{"formula": "Li6BiSb", "space_group": "R-3m", "property": "Mössbauer parameters", "of": {"nucleus": "121Sb"}, "method": {"name": "r²SCAN", "program": "dft", "known_error": "In our tests its isomer shifts missed 16 measured ones by 0.5 mm/s on average, and its quadrupole couplings missed 83 measured ones of various elements, three of them Sb's, by 10% in the median."}, "notes": ["The parameters are for atoms at rest. Velocities are for the γ ray of 37.13 keV. The coupling is eQVzz, for the ground level's tabulated quadrupole moment Q of −543 mb (Stone, IAEA, INDC(NDS)-0833, 2021).", "The isomer shift is against InSb, from the density at the nucleus by a straight line that is fitted to the measured shifts of 16 sites. In our tests that line put InSb itself at +0.47 mm/s, and not at zero. How well it ranks similar crystals hasn't been tested.", "Spin–orbit coupling is left out, which can move the gradients at and beside Bi and Sb. In our tests it moved some heavy elements' by next to nothing, and Bi's in Bi₂Se₃ by over half.", "The remaining notes are on the crystal's structure and ground state.", "Without spin–orbit coupling, the gap in r²SCAN of a compound of Pb, Bi or Po can be far wider than the real one, as it is in PbTe and Bi₂Te₃.", "With spin–orbit coupling a gap in r²SCAN is usually too narrow, so it needn't be nearer the real one than the gap without."], "values": {"sites": {"Sb": {"isomer_shift_mm_per_s": 1.82, "quadrupole_coupling_mm_per_s": 0.3, "Vzz_1e21_V_per_m2": -0.69, "asymmetry": 0, "Vzz_axis": "along c (towards a neighbouring Li)"}}}, "structure": {"cell": {"a": 4.682, "c": 22.943}, "sites": [["Li", "6c", 0, 0, 0.1263], ["Li", "6c", 0, 0, 0.2501], ["Li", "6c", 0, 0, 0.3763], ["Bi", "3a", 0, 0, 0], ["Sb", "3b", 0, 0, 0.5]], "relaxed_in": "r²SCAN", "starting_structure": "a calculated one from the Alexandria database"}, "ground_state": {"method": "r²SCAN", "program": "dft", "energy_above_hull_meV_per_atom": 10, "magnetic_order": "none"}, "notes_on_the_results": {"notes": ["By Löwdin's projections, Sb's valence shell holds 1.65 s and 4.86 p electrons, of which the p orbital along the axis of Vzz holds 1.62 electrons, and the two across it 1.62 each on average. These counts move charge from anions to cations, so they compare only between sites with like neighbours, and to about 0.03 electron. In our tests an imbalance of under 0.2 electron followed the gradient poorly. In a few test crystals an s electron was worth about −19 mm/s of shift, and a p electron +1."]}, "run_times": {"this_property": ["r²SCAN single point with electric field gradients (8 atoms, 256 k-points): 9 s on 4 vCPUs (Intel Xeon).", "r²SCAN single point (8 atoms, 256 k-points): 9 s on 4 vCPUs (Intel Xeon).", "Together these used 72 vCPU-seconds."]}}